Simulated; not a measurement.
{"formula": "Ba3HfV2O9", "space_group": "C2", "property": "electric field gradients and quadrupole couplings", "method": {"name": "r²SCAN+U (U = 1 eV on V)", "program": "dft", "known_error": "In our tests on 74 crystals, none a known magnet or with a U, 83 quadrupole couplings lay typically 10% from the measured ones, but small ones can be far off, and in four salts with nearly degenerate d orbitals Fe's Mössbauer splittings were mostly 1.6 to 3 times too large."}, "notes": ["The gradients are for atoms at rest. Vzz is the tensor's principal value of largest size. A coupling is the size of eQVzz/h, for the isotope's tabulated quadrupole moment Q (Stone, IAEA, INDC(NDS)-0833, 2021). A site's number counts its element's sites in the structure's order.", "Spin–orbit coupling is left out, which can move the gradients at and beside Hf. In our tests it moved some heavy elements' by next to nothing, and Bi's in Bi₂Se₃ by over half.", "The gradients are those of the magnetic state, whose order, uneven filling of the orbitals or slight distortion can give a site a gradient or an asymmetry that the structure's symmetry forbids. Where it makes a site's atoms differ, the largest is given. An NQR line leaves out the hyperfine field of that order, which would split it.", "The remaining notes are on the crystal's structure and ground state.", "r²SCAN+U can choose the wrong magnetic order, or give one to a crystal that really has none.", "A U can give moments to a compound with one d electron that really has none, as it does the metal SrVO₃, and VO₂, whose ions really pair.", "With a U, an order of the d orbitals can distort a crystal far more than it really does."], "caution": "The crystal's structure or ground state is in some doubt; see the notes after the results.", "values": {"sites": {"Ba1": {"Vzz_1e21_V_per_m2": -1.72, "asymmetry": 0.5, "isotope": "137Ba", "quadrupole_coupling_size_MHz": 9.81, "highest_NQR_line_MHz": 5.1}, "Ba2": {"Vzz_1e21_V_per_m2": 2.52, "asymmetry": 0.56, "isotope": "137Ba", "quadrupole_coupling_size_MHz": 14.4, "highest_NQR_line_MHz": 7.57}, "Hf": {"Vzz_1e21_V_per_m2": -7.26, "asymmetry": 0.42, "isotope": "177Hf", "quadrupole_coupling_size_MHz": 592, "highest_NQR_line_MHz": 124}, "V": {"Vzz_1e21_V_per_m2": -2.96, "asymmetry": 0.26, "Vzz_axis": "towards a neighbouring O", "isotope": "51V", "quadrupole_coupling_size_MHz": 3.72, "highest_NQR_line_MHz": 0.792}, "O1": {"Vzz_1e21_V_per_m2": 5.72, "asymmetry": 0.1, "isotope": "17O", "quadrupole_coupling_size_MHz": 3.54, "highest_NQR_line_MHz": 1.06}, "O2": {"Vzz_1e21_V_per_m2": 4.11, "asymmetry": 0.63, "isotope": "17O", "quadrupole_coupling_size_MHz": 2.54, "highest_NQR_line_MHz": 0.715}, "O3": {"Vzz_1e21_V_per_m2": 2.15, "asymmetry": 0.55, "isotope": "17O", "quadrupole_coupling_size_MHz": 1.33, "highest_NQR_line_MHz": 0.379}, "O4": {"Vzz_1e21_V_per_m2": 3.29, "asymmetry": 0.1, "isotope": "17O", "quadrupole_coupling_size_MHz": 2.04, "highest_NQR_line_MHz": 0.61}, "O5": {"Vzz_1e21_V_per_m2": 2.77, "asymmetry": 0.51, "isotope": "17O", "quadrupole_coupling_size_MHz": 1.71, "highest_NQR_line_MHz": 0.491}}}, "structure": {"cell": {"a": 9.93, "b": 5.694, "c": 7.002, "beta": 90.55}, "sites": [["Ba", "2a", 0, 0, 0], ["Ba", "4c", 0.1668, 0.4994, 0.328], ["Hf", "2b", 0, 0.998, 0.5], ["V", "4c", 0.1633, 0.49, 0.8342], ["O", "2a", 0, 0.5068, 0], ["O", "4c", 0.0836, 0.2579, 0.6727], ["O", "4c", 0.0883, 0.7419, 0.6778], ["O", "4c", 0.171, 0.9999, 0.3314], ["O", "4c", 0.2457, 0.2853, 0.9914]], "relaxed_in": "r²SCAN+U (U = 1 eV on V)", "starting_structure": "a calculated one from the Alexandria database"}, "ground_state": {"method": "r²SCAN+U", "program": "dft", "energy_above_hull_meV_per_atom": 50, "magnetic_order": "antiferromagnetic"}, "notes_on_the_results": {"notes": ["By Löwdin's projections, V's d orbitals hold 3.16 electrons, and dxy + dx²−y² − (dxz + dyz)/2 − dz² is −0.30, with z along the axis of Vzz. These counts move charge from anions to cations, so they compare only between sites with like neighbours, and to about 0.03 electron. A positive imbalance makes Vzz more positive, but uneven p orbitals, which aren't counted, often outweigh it.", "The remaining notes are on the crystal's structure and ground state.", "The crystal's relaxation began in space group P-3m1 with 15 atoms in the primitive cell, and didn't keep that symmetry.", "The lowest calculated mixture of competing phases rests on the fitted energy of V, with which that metal's compounds are usually off by 0.1 eV for each of its atoms, and seldom by over 0.3. Alloys and other metal-rich compounds of V are left out in r²SCAN+U, and one of them might lower the mixture.", "The electrons with a U may settle in several states, and this is the lowest that a search found in this cell."]}, "run_times": {"this_property": ["r²SCAN+U single point with electric field gradients (30 atoms, 128 k-points, spin-polarised): 3.0 min on 16 vCPUs (AMD EPYC).", "r²SCAN+U single point (30 atoms, 128 k-points, spin-polarised): 3.8 min on 16 vCPUs (AMD EPYC).", "Together these used 1.8 vCPU-hours."]}}